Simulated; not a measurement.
{"formula": "V2MoCo9", "space_group": "P4/mmm", "property": "relaxed structure and formation energy", "method": {"name": "r²SCAN", "program": "dft", "known_error": "On magnetic metals in our tests, it missed measured formation enthalpies by 0.08 eV per atom and volumes by 2% on average. Its competing phases and elements may have used any of our builds. Put on one zero, their energies agreed within 0.13 meV per atom in nine of ten, but about one magnetic run in fifty ended in another state."}, "notes": ["A learned potential took the relaxation's first steps, and DFT finished it. No distortion of lower symmetry was looked for, except any that an order of spins or orbitals brings, so the crystal may be unstable against one.", "The hull is built from a list of measured and predicted phases of these elements, in the same method. Most of those were relaxed by a learned potential and then loosely by DFT, which in a few left the potential's cell as it was.", "In our tests the cohesive energies of 22 transition metals missed by 0.4 eV per atom on average, and a compound carries its elements' errors in proportion.", "The states at the Fermi level are averaged over about 0.1 eV.", "A label such as Co1 counts that element's sites, in the structure's order.", "The formation energy is relative to bcc V, bcc Mo and ferromagnetic fcc Co (lower in r²SCAN than its usual form).", "r²SCAN puts the magnetic metals Cr, Fe and Co too low in energy beside many of their compounds, so one that has been made can seem unstable, most of all where that element is among its competing phases. In our tests, the formation energies of CoSb, Co₂P, Zr₂Co, HfCo₂, FeGe, FeSi and Cr₃Si lay about 0.1 to 0.2 eV per atom above measured ones, but those of Pt's alloys with Cr or Fe (CrPt₃, FePt, FePt₃ and Fe₃Pt) lay about as far below.", "r²SCAN can give a metal moments that are too large, or that the real one lacks, and can choose the wrong order."], "structure": {"cell": {"a": 3.537, "c": 10.522}, "sites": [["V", "2g", 0, 0, 0.3349], ["Mo", "1a", 0, 0, 0], ["Co", "1c", 0.5, 0.5, 0], ["Co", "2e", 0, 0.5, 0.5], ["Co", "2h", 0.5, 0.5, 0.3354], ["Co", "4i", 0, 0.5, 0.1699]], "relaxed_in": "r²SCAN", "before_relaxation": {"source": "a calculated one from the Alexandria database", "space_group": "P4/mmm", "cell": {"a": 3.542, "c": 10.617}, "sites": [["V", "2g", 0, 0, 0.3369], ["Mo", "1a", 0, 0, 0], ["Co", "1c", 0.5, 0.5, 0], ["Co", "2e", 0, 0.5, 0.5], ["Co", "2h", 0.5, 0.5, 0.3348], ["Co", "4i", 0, 0.5, 0.1707]]}}, "values": {"formation_energy_eV_per_atom": 0.043, "energy_above_hull_meV_per_atom": 98, "cohesive_energy_eV_per_atom": 4.75, "band_gap_eV": 0.0, "states_at_fermi_level_per_eV_per_atom": 0.5, "unenhanced_sommerfeld_coefficient_mJ_per_K2_per_mol_of_atoms": 1.17, "density_g_per_cm3": 9.18, "volume_Å3_per_atom": 10.97, "magnetic_order": "ferrimagnetic", "kind_of_order_is_decided_in_this_method": true, "net_moment_μB_per_formula_unit": 4.64, "dimensions_of_bonding": 3, "is_polar": false, "nearest_neighbours_Å": {"Co–Co": 2.48, "V–Co": 2.48, "Mo–Co": 2.5}, "neighbours": {"V": "12 Co (8 at 2.48 and 4 at 2.50 Å) [cuboctahedron]", "Mo": "12 Co (4 at 2.50 and 8 at 2.51 Å) [cuboctahedron]", "Co1": "4 Mo at 2.50 Å and 8 Co at 2.51 Å [cuboctahedron]", "Co2": "8 Co (4 at 2.48 and 4 at 2.50 Å) and 4 V at 2.48 Å [cuboctahedron]", "Co3": "8 Co at 2.48 Å and 4 V at 2.50 Å [cuboctahedron]", "Co4": "2 V at 2.48 Å, 8 Co (2 at 2.48, 4 at 2.50 and 2 at 2.51 Å) and 2 Mo at 2.51 Å [cuboctahedron]"}, "shortest_distances_of_other_pairs_Å": {"V–V": 3.47, "V–Mo": 3.52, "Mo–Mo": 3.54}, "lowest_mixture_of_other_formulas": [{"formula": "Co", "share_of_atoms": 0.625}, {"formula": "VCo", "space_group": "Pm-3m", "share_of_atoms": 0.25, "formation_energy_eV_per_atom": -0.155, "structure_is_from": "the Materials Project"}, {"formula": "VMo2", "space_group": "I4/mmm", "share_of_atoms": 0.125, "formation_energy_eV_per_atom": -0.131, "structure_is_from": "Alexandria"}], "energy_above_that_mixture_meV_per_atom": 98}, "notes_on_the_results": {"notes": ["Another structure of this formula, one from the Materials Project in space group R3m, lies 18 meV per atom below the crystal. That structure has a formation energy of 0.025 eV per atom and 11.0 Å³ per atom, and is listed with 12 atoms in its primitive cell. On its own mesh of k-points, that structure's gap is zero in r²SCAN."]}, "run_times": {"relaxation_and_ground_state": ["The learned potential PET-OMat, first guess at the structure, which DFT may not use (12 atoms): 10 s on 4 vCPUs (AMD EPYC).", "r²SCAN single point, 2 runs (12 atoms, spin-polarised): 81 s (100 k-points) and 2.2 min (324 k-points, light settings) on 4 vCPUs (Intel Xeon).", "r²SCAN relaxation, 2 runs (12 atoms, 288 k-points, spin-polarised): 23 s (6 steps) and 26 s (2 steps) on 16 vCPUs (Intel Xeon).", "r²SCAN single point, 86 runs (12 atoms, light settings): from 19 s (324 k-points) to 8.3 min (324 k-points, spin-polarised) on 4 vCPUs (Intel Xeon), summing to 2.7 h.", "r²SCAN single point, 3 runs (spin-polarised): from 24 s (12 atoms, 726 k-points) to 78 s (24 atoms, 200 k-points, light settings) on 16 vCPUs (Intel Xeon), summing to 2.2 min.", "r²SCAN single point with band energies (12 atoms, 726 k-points, bands at 164 k-points, spin-polarised): 49 s on 16 vCPUs (Intel Xeon).", "Together these used 12 vCPU-hours."]}}